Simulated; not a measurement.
{"formula": "C4H14N2O10Te2V2", "space_group": "P2_1/c", "property": "electric field gradients and quadrupole couplings", "method": {"name": "r²SCAN+U+rVV10 (U = 1 eV on V)", "program": "dft", "known_error": "In our tests on 74 crystals, none a known magnet or with a U, 83 quadrupole couplings lay typically 10% from the measured ones, but small ones can be far off, and in four salts with nearly degenerate d orbitals Fe's Mössbauer splittings were mostly 1.6 to 3 times too large."}, "notes": ["The gradients are for atoms at rest. Vzz is the tensor's principal value of largest size. A coupling is the size of eQVzz/h, for the isotope's tabulated quadrupole moment Q (Stone, IAEA, INDC(NDS)-0833, 2021). A site's number counts its element's sites in the structure's order.", "Spin–orbit coupling is left out, which can move the gradients at and beside Te. In our tests it moved some heavy elements' by next to nothing, and Bi's in Bi₂Se₃ by over half.", "Our tests had no ²H, and no ¹⁴N in a molecule. Where water or a CH₃, NH₃ or NH₄ group turns, a measured coupling is an average, and can be far smaller.", "The remaining notes are on the crystal's structure and ground state.", "Another structure of this formula may hold other molecules, as an isomer does, and then isn't a form of the same compound.", "In our tests on oxides, the gap in r²SCAN with a U missed measured ones by 0.5 eV on average, and was about as often too wide as too narrow."], "caution": "Some of these results are doubtful; see the notes after them.", "structure": {"cell": {"a": 12.424, "b": 5.151, "c": 11.207, "beta": 114.63}, "sites": [["N", "4e", 0.181, 0.2418, 0.4823], ["H", "4e", 0.0032, 0.1358, 0.3726], ["H", "4e", 0.063, 0.1389, 0.7966], ["H", "4e", 0.063, 0.703, 0.4522], ["H", "4e", 0.0794, 0.0771, 0.1421], ["H", "4e", 0.182, 0.1407, 0.5629], ["H", "4e", 0.2227, 0.1325, 0.4362], ["H", "4e", 0.2311, 0.0925, 1.019], ["V", "4e", 0.3108, 0.6656, 0.2799], ["C", "4e", 0.0068, 0.5306, 0.437], ["C", "4e", 0.0579, 0.1912, 0.8882], ["O", "4e", 0.1878, 0.5017, 0.2098], ["O", "4e", 0.2925, 0.5689, 0.8523], ["O", "4e", 0.3134, 0.6828, 0.624], ["O", "4e", 0.3815, 0.022, 0.9486], ["O", "4e", 0.462, 0.532, 0.2812], ["Te", "4e", 0.4516, 0.7214, 0.5917]], "relaxed_in": "r²SCAN+U+rVV10 (U = 1 eV on V)", "starting_structure": "a measured one from the Crystallography Open Database"}, "values": {"sites": {"N": {"Vzz_1e21_V_per_m2": 2.15, "asymmetry": 0.15, "isotope": "14N", "quadrupole_coupling_size_MHz": 1.06, "highest_NQR_line_MHz": 0.836}, "H1": {"Vzz_1e21_V_per_m2": 2.65, "asymmetry": 0.05, "isotope": "2H", "quadrupole_coupling_size_MHz": 0.183, "highest_NQR_line_MHz": 0.14}, "H2": {"Vzz_1e21_V_per_m2": 2.67, "asymmetry": 0.07, "isotope": "2H", "quadrupole_coupling_size_MHz": 0.185, "highest_NQR_line_MHz": 0.142}, "H3": {"Vzz_1e21_V_per_m2": 2.7, "asymmetry": 0.03, "isotope": "2H", "quadrupole_coupling_size_MHz": 0.186, "highest_NQR_line_MHz": 0.141}, "H4": {"Vzz_1e21_V_per_m2": 2.64, "asymmetry": 0.05, "isotope": "2H", "quadrupole_coupling_size_MHz": 0.183, "highest_NQR_line_MHz": 0.139}, "H5": {"Vzz_1e21_V_per_m2": 2.53, "asymmetry": 0.05, "isotope": "2H", "quadrupole_coupling_size_MHz": 0.175, "highest_NQR_line_MHz": 0.133}, "H6": {"Vzz_1e21_V_per_m2": 2.58, "asymmetry": 0.06, "isotope": "2H", "quadrupole_coupling_size_MHz": 0.178, "highest_NQR_line_MHz": 0.136}, "H7": {"Vzz_1e21_V_per_m2": 2.66, "asymmetry": 0.06, "isotope": "2H", "quadrupole_coupling_size_MHz": 0.184, "highest_NQR_line_MHz": 0.14}, "V": {"Vzz_1e21_V_per_m2": 4.46, "asymmetry": 0.77, "Vzz_axis": "at 89° to its shortest bond (to O)", "isotope": "51V", "quadrupole_coupling_size_MHz": 5.6, "highest_NQR_line_MHz": 1.12}, "C1": {"Vzz_1e21_V_per_m2": -0.72, "asymmetry": 0.66}, "C2": {"Vzz_1e21_V_per_m2": 3.93, "asymmetry": 0.26}, "O1": {"Vzz_1e21_V_per_m2": -3.01, "asymmetry": 0.55, "isotope": "17O", "quadrupole_coupling_size_MHz": 1.86, "highest_NQR_line_MHz": 0.53}, "O2": {"Vzz_1e21_V_per_m2": -3.09, "asymmetry": 0.9, "isotope": "17O", "quadrupole_coupling_size_MHz": 1.91, "highest_NQR_line_MHz": 0.515}, "O3": {"Vzz_1e21_V_per_m2": 9.74, "asymmetry": 0.5, "isotope": "17O", "quadrupole_coupling_size_MHz": 6.03, "highest_NQR_line_MHz": 1.73}, "O4": {"Vzz_1e21_V_per_m2": 8.87, "asymmetry": 0.73, "isotope": "17O", "quadrupole_coupling_size_MHz": 5.49, "highest_NQR_line_MHz": 1.52}, "O5": {"Vzz_1e21_V_per_m2": 10.2, "asymmetry": 0.44, "isotope": "17O", "quadrupole_coupling_size_MHz": 6.33, "highest_NQR_line_MHz": 1.83}, "Te": {"Vzz_1e21_V_per_m2": -48.2, "asymmetry": 0.06}}}, "ground_state": {"method": "r²SCAN+U+rVV10", "program": "dft", "energy_above_hull_meV_per_atom": 175, "magnetic_order": "none"}, "notes_on_the_results": {"notes": ["By Löwdin's projections, V's d orbitals hold 3.23 electrons, and dxy + dx²−y² − (dxz + dyz)/2 − dz² is +0.23, with z along the axis of Vzz. These counts move charge from anions to cations, so they compare only between sites with like neighbours, and to about 0.03 electron. A positive imbalance makes Vzz more positive, but uneven p orbitals, which aren't counted, often outweigh it.", "Where the asymmetry is near 1, Vzz's sign and axis say little.", "The remaining notes are on the crystal's structure and ground state.", "Another structure of this formula, a measured one (COD 4315628) in space group P-1, lies 5 meV per atom below the crystal."]}, "run_times": {"this_property": ["r²SCAN+U+rVV10 single point with electric field gradients (68 atoms, 60 k-points): 53 s on 16 vCPUs (AMD EPYC).", "r²SCAN+U+rVV10 single point (68 atoms, 60 k-points): 56 s on 16 vCPUs (AMD EPYC).", "Together these used 29 vCPU-minutes."]}}